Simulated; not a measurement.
{"formula": "Sc2FeZn", "space_group": "P4/mmm", "property": "magnetocrystalline anisotropy and orbital moments", "method": {"name": "r²SCAN with spin–orbit coupling, in the projected form, by second variation, summed by tetrahedra", "program": "dft", "known_error": "On 20 ferromagnetic metals in our tests, given their measured structures and orders, it had the measured easy direction for 16 and the anisotropy constant within a factor of two for 10, but another order can reverse its sign. r²SCAN has no unique form for spins that can tilt. On 60 random magnets with small cells, in the DFT code but with smearing, older PAW data and coarser k-meshes, the spin–orbit part in its multicollinear form, which we trust less, differed from the projected form's by a median of 21%, and had the other sign for 6. In the projected form, second variation came within 10% of self-consistent runs for 56 of the 58 of those that had both."}, "notes": ["The anisotropy is for 0 K, and includes the dipolar energy. We haven't tested the orbital moments against measurements.", "The remaining notes are on the crystal's structure and ground state.", "r²SCAN puts the magnetic metals Cr, Fe and Co too low in energy beside many of their compounds, so one that has been made can seem unstable, most of all where that element is among its competing phases.", "r²SCAN can give a metal moments that are too large, or that the real one lacks, and can choose the wrong order."], "values": {"anisotropy_constant_MJ_per_m3": -0.73, "anisotropy_energy_meV_per_magnetic_atom": -0.32, "easy_plane_at_right_angles_to": "c", "direction_is_clear_of_the_k_point_error": true, "field_that_turns_it_out_of_the_plane_T": 8.7, "spin_magnetisation_T": 0.21, "orbital_moments_μB": {"spins along c": {"Sc": -0.001, "Fe": 0.054}, "spins along a": {"Sc": -0.003, "Fe": 0.06}}}, "structure": {"cell": {"a": 3.246, "c": 6.722}, "sites": [["Sc", "2g", 0, 0, 0.2378], ["Fe", "1c", 0.5, 0.5, 0], ["Zn", "1d", 0.5, 0.5, 0.5]], "relaxed_in": "r²SCAN", "starting_structure": "a calculated one, made by putting other elements into a structure from the Materials Project or the Crystallography Open Database and relaxing it with the learned potential PET-OMat"}, "ground_state": {"method": "r²SCAN", "program": "dft", "energy_above_hull_meV_per_atom": 97, "magnetic_order": "ferromagnetic"}, "notes_on_the_results": {"notes": ["Spin–orbit coupling is added to the collinear state by second variation. In r²SCAN the spin moments within atomic spheres are Sc −0.30, Fe 2.50, Zn −0.03 μB. The magnetic atoms are taken to be those of Fe.", "The spins lie in the plane at right angles to c. Along c they cost 0.323 meV per magnetic atom more, so K = −0.73 MJ/m³, to within about 0.04 from the k-points and how they are summed.", "In meV per magnetic atom, the energy along a less that along c is made of −0.308 from spin–orbit coupling in second variation with smearing, +0.012 from removing the smearing and −0.027 from the dipolar fields between the atoms (without a sample's shape). Half the change in each element's spin–orbit energy is Sc +0.014, Fe −0.322, Zn +0.007. That splits what two elements cause together equally between them, and would add up to the first part if second order were exact.", "Orbital moments are means over a site's atoms, projected on orthogonalised (Löwdin) atomic orbitals, in second variation, and positive where parallel to the atom's spin.", "As a magnet it has no easy axis, and so no magnetic hardness.", "The dipolar part is summed over the spin density of the run without spin–orbit coupling. It leaves out each atom's field on itself, taking an atom to be all the points that lie nearest to it. With touching spheres as the atoms, it would be −0.025 meV per magnetic atom, in place of −0.027.", "In its projected form, r²SCAN sees the spin density only along the direction that is being tested, so a tilt of the spins away from that direction has no exchange field.", "The finest k-mesh has 4,096 points. The directions' energies are summed on it by tetrahedra, which have no smearing but converge more slowly with the k-mesh. The density, the spin and orbital moments and the elements' shares have a Gaussian smearing of 0.1 eV. The PAW data and the cutoff, of 561 eV, are the defaults of the DFT code."]}, "run_times": {"this_property": ["r²SCAN single point (4 atoms, 512 k-points, spin-polarised): 16 s on 4 vCPUs (Intel Xeon).", "NumPy and SciPy, dipolar sum over the spin density: 2 s on 4 vCPUs (Intel Xeon).", "r²SCAN single point with force-theorem magnetic anisotropy, continued from the converged state (4 atoms, 512 k-points, 4,096-point k-mesh for the non-self-consistent bands, spin-polarised): 66 s on 4 vCPUs (Intel Xeon).", "Together these used 5.6 vCPU-minutes."]}}